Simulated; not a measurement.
{"what": "The least recoil energy that knocks ZnBr off a surface, as in sputtering and in the ion step of plasma atomic layer etching", "surface": "a rearranged form of amorphous InGaZnO₄ with OH, then modified (OH replaced by Br: 6 in the cell, or 5.2 per nm²)", "kick": "It's given to the group ZnBr, led by its Zn, with ligands that it shared with its neighbours, along the outward normal. All its atoms get the same velocity, whereas a real collision usually hits one. Of a recoil of the Zn alone, only 45% would be the motion of the group as a whole, so its threshold could be quite different.", "series": "Other records change the material, its ending, the modifier, its coverage, the kicked atoms or the angle.", "method": "Born–Oppenheimer molecular dynamics in plane-wave PAW DFT, with r²SCAN in VASP, a cutoff of 400 eV and no dipole correction. It has Γ alone, Gaussian smearing of 0.08 eV, whose free energy it follows, and the PAW files Br, Ga_d, H, In_d, O and Zn.", "search": "The kicked atoms are given one common velocity, and the rest start still, at 0 K. Velocity Verlet moves them on VASP's forces, with no thermostat and a time step that keeps each move under about 0.1 Å. As bonds stretch, the electrons are solved again from spin-polarised starts, and a lower state is taken. A trial near the threshold then goes back to about where that state became the lower. The energy that it still gains is added to the outward motion of the kicked atoms and their ligands. A trial ends once the leading atom has turned back, or has come clear, with whatever it carries, by 2.5 Å more than the covalent radii's sum and at least 4 Å, or by 0.8 Å less once it's over the whole slab and pulled by under 0.2 eV/Å. One that does neither in 1.6 ps or 700 steps, or that nears the slab's next image, counts as not leaving. One that is clear counts as leaving if it has energy to spare. That is its kinetic energy along the normal, less the binding that remains and the numerical drift of the total energy, of which a hot molecule, or one with atoms that weren't kicked, is charged only its rise's share. The binding comes from the slab and the fragment calculated apart, each neutral and as it stands. Kicks are tried until one that takes it off and one that doesn't lie within 6%. That assumes that a stronger kick never does less, which can fail where the atom runs into others or can take them with it. Where that seemed likely, a weaker kick was tried too.", "limits": "This is one site and one direction, and counts only the first flight. What leaves is taken to be neutral, and the electrons stay in their lowest state that was found. Their total spin is free to change, which a real flight may be too quick for, and would then cost more. There are no vibrations, which would spread the threshold, and no spin–orbit coupling, which would lower it for a heavy open-shell atom. It isn't the ion energy at which sputtering begins, since an ion passes on only part of its energy, and that has to be turned outwards.", "check_against_measurements": "Three thresholds in r²SCAN were checked against electron-beam damage. A threshold's largest part is the energy to free an atom, which was checked by 24 elements' cohesive energies, without zero-point or spin–orbit terms. In r²SCAN those are a mean of 0.36 eV (6%) off, and the differences between elements 0.51 eV (25%), of which 94% have the right sign. The three thresholds meet the marks that were set beforehand, and those differences miss theirs, of 20%. Neither check has a surface of this sort, so it's unchecked.", "slab": "Ga₁₂In₁₂Zn₁₂Br₆H₈O₄₉, over 116 Å². The slab was cut from a glass that the learned potential PET-MAD-S 1.6 quenched from the melt, and that r²SCAN+rVV10 relaxed to zero stress. Its lower part is held, and carries three split water molecules. That potential placed the water, and annealed the slab, and r²SCAN+rVV10 then chose among several forms. This is one patch of 1.2 nm² of one glass, whose sites differ from each other and from other patches'. All that, and any count in its name, describes the surface as it was first made. A further search with nothing added, on learned potentials and then in DFT, found a rearranged form, which is the start here. Its energy against the first, in eV a cell, is -0.44 in r²SCAN+rVV10, -0.20 in RPBE and -0.43 in rev-vdW-DF2. Back bonds broken: 3 Ga–O, 2 In–O and 1 Zn–O. New ones: 2 In–O, 1 Ga–O and 1 Zn–O. A real surface needn't have this form. The modified layer is the lowest, in r²SCAN+rVV10 in our DFT code, of those that learned potentials proposed after 6,276 trial structures. A plasma leaves a layer that is less ordered, and often thicker. Its lattice is r²SCAN+rVV10's, from our DFT code. Its free atoms were relaxed in r²SCAN in VASP, to a largest force of 0.03 eV/Å.", "threshold_in_r²SCAN": {"eV": 15.8, "between_eV": [15.4, 16.27], "found": "as the middle of those two kicks, to within 2.7%", "the_Zn_leaves_just_above_it_as": "ZnBr", "ratio_to_the_frozen_removal_energy": 2.32}, "the_kicked_atoms": {"about": "In r²SCAN, before the kick. Bonds are judged by distance, up to 1.25 times the covalent radii's sum, but none is counted between a compound's cations, and only one for an H on a non-metal. Bader's charges scatter by about 0.1 e between like atoms.", "kicked_mass_Da": 145.3, "depth_of_the_Zn_under_the_highest_atom_Å": 1.74, "bonds_to_the_rest_Å": {"Zn–O": [1.85, 1.92], "Zn–Br": [2.69], "Br–Zn": [2.38]}, "bonds_within_the_group_Å": {"Zn–Br": [2.51]}, "Bader_charges_e": {"the_kicked_Zn": 1.21, "the_whole_group": 0.69, "mean_of_the_atoms_that_hold_it": {"Br": -0.53, "O": -1.24, "Zn": 1.22}}, "the_slab's_gap_on_these_k_points_eV": 2.11}, "frozen_removal_energy": {"about": "The energy to take the kicked atoms far away with every atom frozen, theirs and the slab's, as single points on the r²SCAN structure. The slab and the free atoms are each neutral, and each the lowest that a few starting spins led to. The other methods start from r²SCAN's electronic states, and only rVV10 has long-range dispersion. Nothing relaxes, so it's more than a desorption energy.", "eV": {"r²SCAN": 6.83, "r²SCAN+rVV10": 7.2, "PBEsol": 6.68, "RPBE": 4.93, "HSE06": 6.5}, "the_methods": "agree that it costs energy", "spread_eV": 2.26, "spread_%_of_r²SCAN's": 33.1, "moments_in_r²SCAN_μB": {"free ZnBr": 1, "the slab that is left": 0.99}}, "trials_in_r²SCAN": [{"kick_eV": 9.856, "outcome": "the Zn turned back", "after_fs": 458, "steps_calculated": 306, "highest_rise_of_the_group's_centre_Å": 5.26, "drift_of_the_total_energy_%_of_the_kick": 7.3}, {"kick_eV": 12.32, "outcome": "the Zn turned back", "after_fs": 430, "steps_calculated": 287, "highest_rise_of_the_group's_centre_Å": 5.92, "drift_of_the_total_energy_%_of_the_kick": 6.7}, {"kick_eV": 15.4, "outcome": "the Zn turned back", "after_fs": 579, "steps_calculated": 386, "highest_rise_of_the_group's_centre_Å": 6.49, "drift_of_the_total_energy_%_of_the_kick": 7.1}, {"kick_eV": 16.27, "outcome": "ZnBr leaves", "after_fs": 198, "steps_calculated": 132, "highest_rise_of_the_group's_centre_Å": 6.46, "kinetic_energy_along_the_normal_eV": 4.09, "binding_that_remains_eV": 0.22, "spare_eV": 3.78, "gained_by_changes_of_spin_state_eV": 0.03, "drift_of_the_total_energy_%_of_the_kick": 1.0}, {"kick_eV": 17.18, "outcome": "ZnBr leaves", "after_fs": 154, "steps_calculated": 111, "highest_rise_of_the_group's_centre_Å": 5.72, "kinetic_energy_along_the_normal_eV": 6.52, "binding_that_remains_eV": 0.21, "spare_eV": 6.24, "gained_by_changes_of_spin_state_eV": 0.03, "drift_of_the_total_energy_%_of_the_kick": 0.8}, {"kick_eV": 19.17, "outcome": "ZnBr leaves", "after_fs": 124, "steps_calculated": 83, "highest_rise_of_the_group's_centre_Å": 5.21, "kinetic_energy_along_the_normal_eV": 9.56, "binding_that_remains_eV": 0.2, "spare_eV": 9.3, "gained_by_changes_of_spin_state_eV": 0.03, "drift_of_the_total_energy_%_of_the_kick": 0.5}, {"kick_eV": 23.87, "outcome": "ZnBr leaves", "after_fs": 100, "steps_calculated": 73, "highest_rise_of_the_group's_centre_Å": 4.97, "kinetic_energy_along_the_normal_eV": 15.07, "binding_that_remains_eV": 0.18, "spare_eV": 14.81, "gained_by_changes_of_spin_state_eV": 0.03, "drift_of_the_total_energy_%_of_the_kick": 0.4}], "the_slowest_flight_that_left": {"about": "In r²SCAN, after the kick of 16.27 eV. The rise, the kinetic energy and the pull are along the normal, for the centre of mass of the kicked atoms with any ligands that hung on them, less any that have broken away. Their moment is that within the PAW spheres, which hold only part of it.", "columns": ["fs", "rise_Å", "kinetic_energy_eV", "the_cell's_potential_energy_eV", "pull_back_eV_per_Å", "moment_μB"], "rows": [[11.8, 0.54, 15.37, 0.82, 2.17, 0.0], [22.3, 1.01, 14.39, 1.64, 2.14, 0.0], [34.3, 1.52, 13.3, 2.5, 2.2, 0.0], [46.3, 2.02, 12.19, 3.3, 2.4, 0.0], [59.8, 2.55, 10.87, 4.25, 2.56, 0.0], [73.3, 3.04, 9.54, 5.26, 2.61, 0.0], [86.8, 3.51, 8.33, 5.83, 2.35, 0.0], [103.3, 4.03, 7.08, 6.42, 2.32, 0.0], [119.8, 4.52, 6.0, 7.28, 1.94, 0.21], [137.8, 5.01, 5.09, 8.15, 1.56, 0.31], [158.8, 5.53, 4.45, 8.91, 0.82, 0.41], [179.8, 6.03, 4.19, 8.99, 0.31, 0.5]], "hardest_pull_eV_per_Å": 2.75, "at_a_rise_of_Å": 2.99, "as_ZnBr_comes_clear": {"angle_from_the_normal_deg": 21, "kinetic_energy_of_its_sideways_motion_eV": 0.62, "kinetic_energy_of_its_rotation_and_vibration_eV": 0.9, "kinetic_energy_of_the_slab_eV": 1.92, "largest_move_of_an_atom_of_the_slab_Å": 2.41}}, "tests_of_the_method": {"The frozen removal energy in r²SCAN on a shifted 2×2 mesh": {"eV": 6.82, "difference_eV": 0.0, "difference_%": 0.0}}, "structure": {"about": "In Å, with atoms counted from 0.", "cell": [[10.829, 0.0, 0.0], [0.318, 10.751, 0.0], [0.0, 0.0, 25.9]], "symbols": ["O", "O", "Zn", "Zn", "O", "In", "In", "O", "O", "O", "Zn", "O", "O", "In", "Ga", "Ga", "O", "O", "O", "O", "O", "Zn", "O", "In", "In", "O", "O", "O", "O", "In", "O", "In", "Zn", "O", "Ga", "Zn", "In", "O", "Zn", "O", "O", "H", "H", "O", "H", "H", "O", "H", "H", "In", "O", "O", "O", "O", "Ga", "O", "O", "Zn", "O", "O", "Ga", "O", "O", "O", "O", "Ga", "Ga", "In", "Zn", "Zn", "In", "In", "Ga", "O", "O", "O", "Ga", "O", "O", "Zn", "O", "Zn", "O", "O", "O", "O", "Ga", "Ga", "Ga", "O", "Br", "Br", "H", "Br", "Br", "Br", "Br", "O", "H"], "positions": [[8.868, 9.608, 3.05], [4.489, 2.702, 5.114], [3.717, 7.121, 3.902], [6.086, 3.032, 4.03], [6.423, 4.947, 3.963], [3.377, 4.463, 5.578], [2.622, 1.39, 5.402], [1.716, 3.176, 5.243], [3.888, 10.652, 4.162], [0.259, 7.92, 5.051], [0.766, 6.134, 4.088], [2.601, 5.678, 4.016], [10.501, 5.272, 5.447], [7.698, 0.346, 4.124], [4.83, 9.322, 5.173], [9.493, 8.29, 4.071], [5.386, 7.717, 4.442], [3.435, 8.628, 6.243], [8.09, 4.944, 6.619], [6.345, 10.305, 5.376], [8.415, 7.617, 5.45], [1.709, 9.127, 5.236], [9.246, 10.39, 5.787], [6.727, 6.307, 5.645], [10.23, 7.105, 6.838], [7.258, 2.042, 5.269], [2.184, 5.177, 7.183], [3.678, 0.929, 7.12], [9.913, 2.411, 6.734], [0.573, 3.853, 6.89], [4.987, 5.459, 6.582], [7.68, 9.351, 6.783], [4.381, 7.154, 7.381], [0.994, 0.127, 5.881], [10.218, 0.599, 6.681], [8.079, 2.971, 6.749], [5.629, 1.426, 6.6], [6.286, 7.765, 7.385], [2.419, 8.978, 7.968], [6.467, 2.804, 7.964], [10.09, 6.826, 2.95], [9.985, 6.903, 2.0], [9.552, 5.044, 5.396], [6.706, 1.677, 2.732], [6.159, 1.301, 2.038], [6.772, 5.285, 3.134], [2.513, 8.651, 3.381], [1.832, 8.44, 2.737], [3.297, 10.146, 3.561], [2.354, 5.442, 9.304], [0.572, 8.509, 7.877], [3.279, 7.326, 8.904], [10.348, 5.529, 8.211], [7.136, 5.713, 9.207], [10.276, 9.313, 9.109], [8.791, 8.311, 8.422], [6.613, 0.101, 7.956], [5.669, 4.582, 8.291], [3.008, 10.136, 9.38], [1.54, 2.425, 8.27], [2.932, 1.244, 8.89], [10.012, 0.319, 8.524], [4.284, 4.629, 9.681], [4.463, 1.696, 9.901], [8.946, 3.264, 9.207], [8.623, 4.942, 8.449], [7.158, 7.571, 9.209], [6.559, 1.264, 9.595], [4.08, 8.584, 10.133], [9.225, 0.286, 11.858], [1.814, 2.673, 12.294], [10.746, 2.057, 9.551], [4.806, 3.294, 10.805], [8.115, 7.795, 11.138], [1.639, 1.391, 10.664], [10.282, 6.72, 12.82], [8.423, 3.332, 11.029], [7.56, -0.005, 10.925], [1.341, 4.201, 10.851], [10.887, 8.375, 12.252], [9.724, 2.085, 11.47], [1.96, 10.285, 11.123], [6.634, 2.915, 11.042], [5.939, 8.68, 10.107], [9.138, 4.973, 11.371], [10.839, 9.686, 10.851], [8.483, 6.453, 12.334], [7.002, 9.248, 11.533], [0.157, 5.391, 11.66], [0.68, 6.644, 10.265], [0.637, 4.175, 13.995], [13.57, 8.137, 12.231], [10.896, 6.398, 9.523], [2.199, 0.584, 13.726], [5.958, 9.584, 13.527], [6.836, 5.735, 13.741], [9.841, 9.917, 13.936], [3.884, 3.358, 12.416], [4.366, 2.938, 13.144]], "held_atoms": [0, 1, 2, 3, 4, 5, 6, 7, 8, 9, 10, 11, 12, 13, 14, 15, 16, 17, 18, 19, 20, 21, 22, 23, 24, 25, 26, 27, 28, 29, 30, 31, 32, 33, 34, 35, 36, 37, 38, 39, 40, 41, 42, 43, 44, 45, 46, 47, 48], "kicked_atoms": [79, 96], "direction_of_the_kick": [0, 0, 1], "moves_of_over_0.2_Å_by_the_end_of_the_trial_at_16.27_eV": {"O 61": [-0.17, 0.11, 0.0], "O 64": [0.19, 0.34, 0.28], "Zn 69": [-0.06, 0.18, -0.6], "O 73": [0.37, 0.36, 0.71], "O 75": [-0.88, 0.89, 2.06], "Ga 76": [0.12, 0.48, 0.3], "Zn 79": [-1.69, -0.44, 6.21], "Zn 81": [-0.18, -0.15, -0.02], "O 82": [0.15, 0.24, 0.0], "O 83": [0.08, -0.24, 0.2], "O 84": [0.23, 0.4, 0.51], "Ga 86": [0.06, 0.59, 0.94], "Ga 88": [0.24, -0.05, 0.06], "O 89": [0.19, -0.09, 0.09], "Br 90": [0.14, 0.51, 0.05], "H 92": [0.07, 0.07, 0.18], "Br 93": [-0.37, 0.19, 0.22], "Br 94": [0.13, 0.03, 0.24], "Br 96": [0.7, -1.34, 6.66], "O 97": [0.03, -0.24, 0.05], "H 98": [0.01, -0.31, 0.02]}}, "run_times": ["r²SCAN relaxation in VASP (99 atoms): 1,965 s on 16 vCPUs (Intel Xeon).", "single point in VASP (r²SCAN), 8 runs (97 to 99 atoms): 214 to 1,692 s each on 16 vCPUs (AMD EPYC, Intel Xeon).", "single points of a free atom or molecule in VASP, in several spin states (r²SCAN), 5 runs (2 atoms): 50 to 75 s each on 16 vCPUs (AMD EPYC, Intel Xeon).", "a leg of a r²SCAN trajectory in VASP, 37 runs (99 atoms): 1,498 to 5,691 s each on 16 vCPUs (AMD EPYC, Intel Xeon).", "single points in VASP (r²SCAN, r²SCAN+rVV10, PBEsol, RPBE), 2 runs (97 to 99 atoms): 689 to 1,176 s each on 16 vCPUs (AMD EPYC, Intel Xeon).", "single points of a free atom or molecule in VASP, in several spin states (r²SCAN, r²SCAN+rVV10, PBEsol, RPBE) (2 atoms): 78 s on 16 vCPUs (AMD EPYC).", "r²SCAN single point in VASP, with Bader's charges by critic2 (99 atoms): 347 s on 16 vCPUs (AMD EPYC).", "single points in VASP (r²SCAN, HSE06), 2 runs (97 to 99 atoms): 852 to 2,223 s each on 16 vCPUs (AMD EPYC, Intel Xeon).", "single points of a free atom or molecule in VASP, in several spin states (r²SCAN, HSE06) (2 atoms): 90 s on 16 vCPUs (Intel Xeon)."]}